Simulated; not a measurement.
{"formula": "HfTiAl2", "space_group": "P4/mmm", "property": "relaxed structure and formation energy", "method": {"name": "r²SCAN", "program": "dft", "known_error": "On alloys and other crystals with few anions or none in our tests, it missed measured formation enthalpies by 0.05 eV per atom and volumes by 1.5% on average. Its competing phases and elements may have used any of our builds. Put on one zero, their energies agreed within 0.13 meV per atom in nine of ten, but about one magnetic run in fifty ended in another state."}, "notes": ["A learned potential took the relaxation's first steps, and DFT finished it. No distortion of lower symmetry was looked for, except any that an order of spins or orbitals brings, so the crystal may be unstable against one.", "The values with spin–orbit coupling rest on a further run, with no atom moved and the spins started along c. All the others leave it out.", "The hull is built from a list of measured and predicted phases of these elements, in the same method. Most of those were relaxed by a learned potential and then loosely by DFT, which in a few left the potential's cell as it was.", "In our tests the cohesive energies of 22 transition metals missed by 0.4 eV per atom on average, and a compound carries its elements' errors in proportion.", "The states at the Fermi level are averaged over about 0.1 eV.", "The formation energy is relative to hcp Hf, ω-Ti (lower in r²SCAN than its usual form) and fcc Al.", "Our list of phases has no other structure of this formula, so none was compared."], "caution": "Some of these results are doubtful; see the notes after them.", "structure": {"cell": {"a": 4.091, "c": 4.162}, "sites": [["Hf", "1a", 0, 0, 0], ["Ti", "1c", 0.5, 0.5, 0], ["Al", "2e", 0, 0.5, 0.5]], "relaxed_in": "r²SCAN", "before_relaxation": {"source": "a calculated one from the Alexandria database", "space_group": "P4/mmm", "cell": {"a": 4.12, "c": 4.128}, "sites": [["Hf", "1a", 0, 0, 0], ["Ti", "1c", 0.5, 0.5, 0], ["Al", "2e", 0, 0.5, 0.5]]}}, "values": {"formation_energy_eV_per_atom": -0.414, "energy_above_hull_meV_per_atom": 54, "cohesive_energy_eV_per_atom": 4.97, "band_gap_eV": 0.0, "states_at_fermi_level_per_eV_per_atom": 0.66, "unenhanced_sommerfeld_coefficient_mJ_per_K2_per_mol_of_atoms": 1.56, "density_g_per_cm3": 6.68, "volume_Å3_per_atom": 17.41, "magnetic_order": "antiferromagnetic", "kind_of_order_is_decided_in_this_method": true, "net_moment_μB_per_formula_unit": 0.0, "formation_energy_with_spin_orbit_eV_per_atom": -0.415, "band_gap_with_spin_orbit_eV": 0.0, "states_at_fermi_level_with_spin_orbit_per_eV_per_atom": 0.66, "dimensions_of_bonding": 3, "is_polar": false, "nearest_neighbours_Å": {"Al–Al": 2.89, "Hf–Ti": 2.89}, "neighbours": {"Hf": "4 Ti at 2.89 Å and 8 Al at 2.92 Å [cuboctahedron]", "Ti": "4 Hf at 2.89 Å and 8 Al at 2.92 Å [cuboctahedron]", "Al": "4 Al at 2.89 Å, 4 Hf at 2.92 Å and 4 Ti at 2.92 Å [cuboctahedron]"}, "lowest_mixture_of_other_formulas": [{"formula": "Hf2Ti2Al3", "space_group": "P6/mmm", "share_of_atoms": 0.583, "formation_energy_eV_per_atom": -0.457, "structure_is_by_analogy": true}, {"formula": "HfAl2", "space_group": "P6_3/mmc", "share_of_atoms": 0.25, "formation_energy_eV_per_atom": -0.512, "structure_is_from": "the Materials Project"}, {"formula": "TiAl", "space_group": "P4/mmm", "share_of_atoms": 0.167, "formation_energy_eV_per_atom": -0.444, "structure_is_from": "the Materials Project"}], "energy_above_that_mixture_meV_per_atom": 54}, "notes_on_the_results": {"notes": ["Only some starts reach its moments, and DFT often gives such a metal moments that the real one lacks, so this one's may not be real.", "In its magnetic order, a distortion strains the crystal by up to 0.3%, which is averaged out in the structure that is given."]}, "run_times": {"relaxation_and_ground_state": ["The learned potential PET-MAD, first guess at the structure, which DFT may not use (4 atoms): 11 s on 4 vCPUs (AMD EPYC).", "r²SCAN single point, 12 runs: from 3 s to 12 s (both of those: 4 atoms, 432 k-points, spin-polarised, light settings) on 4 vCPUs, summing to 74 s.", "r²SCAN single point (8 atoms, 1,536 k-points, spin-polarised): 20 s on 16 vCPUs (Intel Xeon).", "r²SCAN relaxation, 4 runs (4 atoms, 588 k-points, spin-polarised, 4 steps): 8 to 27 s each on 4 vCPUs, summing to 61 s.", "r²SCAN relaxation, 3 runs (4 steps): from 5 s (4 atoms, 2,816 k-points) to 8 s (4 atoms, 3,072 k-points) on 16 vCPUs, summing to 21 s.", "r²SCAN single point with band energies (8 atoms, 1,536 k-points, bands at 262 k-points, spin-polarised): 43 s on 16 vCPUs (Intel Xeon).", "r²SCAN single point with density of states (8 atoms, 128 k-points, 1,024-point k-mesh for the density of states, spin-polarised): 13 s on 16 vCPUs (Intel Xeon).", "r²SCAN+SOC single point with density of states (8 atoms, 128 k-points, 1,024-point k-mesh for the density of states): 38 s on 16 vCPUs (Intel Xeon).", "Together these used 46 vCPU-minutes."]}}